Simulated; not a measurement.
{"formula": "ZnO", "space_group": "P3m1", "property": "lattice thermal conductivity", "of": {"temperature_K": 300}, "method": {"name": "the phonons' Boltzmann equation with three-phonon, four-phonon and isotope scattering, and wave-like tunnelling between branches, on forces from r²SCAN", "program": "The DFT code, phono3py 4.13 and FourPhonon 1.3, with our own scripts for the force constants", "known_error": "In our test of r²SCAN near 300 K on 44 crystals that are bonded in three dimensions, it lay typically 13% above single crystals' measured values and 50% above polycrystals', and one in ten was off by a factor of 2."}, "notes": ["The conductivity is a mean over directions, for the perfect lattice as it is at 0 K, whether or not that survives to this temperature.", "The force constants were fitted to the forces in 142 randomly displaced supercells, with Born charges found by perturbation theory with r²SCAN.", "The strongest bonds set the cubic forces' share, which says little of a loosely held atom.", "The carriers' medians are weighted by the heat that each mode carries, and that of the free path needn't be the product of the other two. These medians follow whichever modes still carry the heat, so more scattering can raise them.", "Branches are counted from the lowest at each wavevector.", "The phonons' mesh has 867 wavevectors, and a listed mode's share of the heat is that of all its equivalent wavevectors together. The modes nearest Γ also stand for the longer waves that the mesh misses, so their shares, and those of the lowest frequencies, depend on the mesh. The four-phonon rates are sampled at random, so the lifetime and share of a mode that is scattered mostly that way can be far off.", "Tunnelling between branches is in the conductivity, and is left out of the shares of the heat and of the medians.", "An element's sites are numbered in the order in which the structure lists them.", "Wavevectors q are in the reciprocal axes of the conventional cell.", "The remaining notes are on the crystal's structure and ground state.", "The gap of an oxide of Zn, Cd, In or tetravalent Sn in r²SCAN is often half the real one."], "caution": "The crystal's structure or ground state is in some doubt; see the notes after the results.", "structure": {"cell": {"a": 3.225, "c": 13.102}, "sites": [["Zn", "1a", 0, 0, 0], ["Zn", "1a", 0, 0, 0.3995], ["Zn", "1b", "1/3", "2/3", 0.1998], ["Zn", "1b", "1/3", "2/3", 0.5996], ["Zn", "1c", "2/3", "1/3", 0.7998], ["O", "1a", 0, 0, 0.2491], ["O", "1a", 0, 0, 0.8492], ["O", "1b", "1/3", "2/3", 0.0494], ["O", "1b", "1/3", "2/3", 0.4488], ["O", "1c", "2/3", "1/3", 0.649]], "relaxed_in": "r²SCAN", "starting_structure": "a calculated one from the Open Quantum Materials Database"}, "values": {"conductivity_W_per_m_K": 40, "conductivity_by_axis_W_per_m_K": {"a": 39, "b": 39, "c": 41}, "isotopically_pure_conductivity_W_per_m_K": 44, "conductivity_in_100_nm_grains_W_per_m_K": 19, "conductivity_by_axis_within_one_100_nm_grain_W_per_m_K": {"a": 20, "b": 20, "c": 17}, "frequency_below_which_heat_is_carried_in_100_nm_grains_cm-1": {"50%": 105, "90%": 201}, "percent_of_heat_by_the_lowest_three_branches_in_100_nm_grains": 32, "lattice_thermal_diffusivity_mm2_per_s": 14, "isochoric_heat_capacity_MJ_per_m3_K": 2.81, "heat_carriers": {"median_free_path_nm": 110, "median_speed_km_per_s": 2.9, "median_lifetime_ps": 38, "percent_of_heat_capacity_that_carries_half_the_heat": 2.0}, "frequency_below_which_heat_is_carried_cm-1": {"50%": 73, "90%": 162}, "percent_of_heat_by_frequency_cm-1": {"0 to 25": 5, "25 to 50": 20, "50 to 75": 28, "75 to 100": 15, "100 to 125": 13, "125 to 150": 8, "150 to 175": 4, "175 to 200": 2, "200 to 225": 2, "over 225": 3}, "percent_of_heat_by_branch": {"1": 12, "2": 15, "3": 16, "4": 8, "5": 17, "6": 3, "7 to 30": 29}, "modes_that_carry_the_most_heat": [{"branch": 3, "at": "q = (1/17, 0, 0)", "equivalent_wavevectors": 6, "frequency_cm-1": 44, "speed_km_per_s": 6.3, "lifetime_ps": 190, "percent_of_heat": 7.4}, {"branch": 5, "at": "q = (0, 1/17, 1/3)", "equivalent_wavevectors": 6, "frequency_cm-1": 64, "speed_km_per_s": 5.9, "lifetime_ps": 120, "percent_of_heat": 4.3}, {"branch": 5, "at": "q = (0, 0, 1/3)", "equivalent_wavevectors": 2, "frequency_cm-1": 55, "speed_km_per_s": 6.4, "lifetime_ps": 180, "percent_of_heat": 3.7}, {"branch": 5, "at": "q = (1/17, 0, 1/3)", "equivalent_wavevectors": 6, "frequency_cm-1": 62, "speed_km_per_s": 5.0, "lifetime_ps": 130, "percent_of_heat": 3.5}, {"branch": 2, "at": "q = (1/17, 0, 0)", "equivalent_wavevectors": 6, "frequency_cm-1": 19, "speed_km_per_s": 2.8, "lifetime_ps": 230, "percent_of_heat": 1.7}, {"branch": 1, "at": "q = (1/17, 0, 1/3)", "equivalent_wavevectors": 6, "frequency_cm-1": 32, "speed_km_per_s": 2.9, "lifetime_ps": 180, "percent_of_heat": 1.6}, {"branch": 2, "at": "q = (0, 1/17, 1/3)", "equivalent_wavevectors": 6, "frequency_cm-1": 38, "speed_km_per_s": 4.0, "lifetime_ps": 87, "percent_of_heat": 1.6}, {"branch": 5, "at": "q = (1/17, 1/17, 0)", "equivalent_wavevectors": 6, "frequency_cm-1": 74, "speed_km_per_s": 5.2, "lifetime_ps": 67, "percent_of_heat": 1.5}], "heat_capacity_weighted_anharmonic_linewidth_percent_of_frequency": 0.74, "cubic_forces_at_classical_thermal_displacements_percent_of_harmonic": 22, "four_phonon_percent_of_heat_carrying_phonons_scattering": 15, "tunnelling_percent_of_conductivity": 2}, "measured": ["Measured on ZnO (P63mc): thermal conductivity 54 W/(m K) (300 K, handbook value).", "Measured on ZnO (wurtzite, P63mc): thermal conductivity 60 W/(m K) (in the basal plane).", "Measured on ZnO (P63mc): thermal conductivity 54 W/(m K) (single crystal, along c, 300 K).", "Measured on ZnO (P63mc): thermal conductivity 60 W/(m K) (ceramic, 298 K, 0.5% porosity).", "Measured on ZnO (P63mc): thermal conductivity 60 W/(m K) (300 K)."], "ground_state": {"method": "r²SCAN", "program": "dft", "energy_above_hull_meV_per_atom": 6, "magnetic_order": "none"}, "notes_on_the_results": {"notes": ["The conductivity would be 19% higher without four-phonon scattering, and 2% lower in the relaxation-time approximation.", "Our own correction for the longest sound waves, which phono3py's mesh samples poorly, gives 11% of the conductivity.", "The grains' walls are taken to scatter every phonon. The conductivity in grains includes 0.60 W/(m K) of tunnelling, which was calculated again with the walls' scattering added to the modes' widths. The values by axis within one grain include tunnelling.", "By the fitted force constants, the lowest optical mode at Γ is 57 cm⁻¹, moving the atoms mostly perpendicular to c, with 83% of its kinetic energy on Zn (30% on Zn5 and 28% on Zn3) and 17% on O; and the lowest mode of the waves that double the cell, at A, is 31 cm⁻¹, moving the atoms mostly perpendicular to c, with 81% of its kinetic energy on Zn (31% on Zn3 and 24% on Zn2) and 19% on O. Under 40 cm⁻¹ the fit can be off by tens of cm⁻¹, and can hide a weak instability. A mode can be low because its atoms are heavy, so these shares needn't show which atom is held most loosely.", "A separate calculation of its harmonic spectrum, by frozen waves, found no imaginary mode at its own wavevectors.", "The remaining notes are on the crystal's structure and ground state.", "The crystal lies 6 meV per atom above another structure of this formula, a measured one (COD 2300450) in space group P6_3mc."]}, "run_times": {"this_property": ["Drawing of randomly displaced supercells: 2 s on 4 vCPUs (AMD EPYC).", "r²SCAN single point, 104 runs: from 4 s (50 atoms, 12 k-points) to 26 s (50 atoms, 24 k-points) on 16 vCPUs, summing to 20 min.", "r²SCAN single point, 42 runs: from 19 s (30 atoms, 20 k-points) to 29 s (40 atoms, 15 k-points) on 4 vCPUs (Intel Xeon), summing to 18 min.", "r²SCAN DFPT permittivity and Born charges with their ground state (10 atoms, 225 k-points, 441-point k-mesh for the density and further k-points of its own for the field's response): 39 s on 16 vCPUs (AMD EPYC).", "phono3py and FourPhonon, phonon Boltzmann transport with three-phonon scattering and randomly sampled four-phonon processes, after a fit of force constants to given forces (10 atoms, 867 three-phonon q-points): 3.5 min on 16 vCPUs (AMD EPYC).", "Together these used 7.7 vCPU-hours."]}}